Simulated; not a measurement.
{"title": "HF breaking the Si–Si back bond of (*Si)₂SiF₂, with a second HF as the proton's relay, on Si(100)-(2×1), with one H on each dimer atom (after 1 HF)", "sort": "cleavage of a back bond", "process": "chemical etching, by neutral molecules or atoms in a vacuum, with no ions, light or solvent", "equation": "(*Si)₂SiF₂ + HF(g) + HF(g) → (*Si)SiF₃ + *SiH + HF(g)", "notation": "A star marks an atom that is bound to the rest of the solid, a dot a dangling bond, and (g) one molecule or atom in the gas.", "surface": "Si(100)-(2×1), with one H on each dimer atom. On the reacting Si atom, F took the place of H. The surface had already been through (*Si)₂(*SiH)SiF + HF(g) → (*Si)₂SiF₂ + *SiH₂. Each earlier step gave the lowest such product that a search found, whatever its barrier.", "molecules": ["HF, hydrogen fluoride"], "series": [{"series": "A molecule breaks one of a surface atom's bonds (the etchant: HF; the surface: Si(100)-(2×1), with one H on each dimer atom; the site: 1; the bond: to *Si (a back bond); the atom's end groups: F₂; the atom's bonds to the solid: 2; the earlier steps: 1 × HF)", "what_changes": "the proton's relay", "here": "HF"}, {"series": "A molecule breaks one of a surface atom's bonds (the etchant: HF; the proton's relay: HF; the atom's end groups: F₂; the atom's bonds to the solid: 2; the earlier steps: 1 × HF; the kind of bond: one to the solid)", "what_changes": "the surface and its site, and where an atom has unlike bonds the one that breaks", "here": "Si(100)-(2×1), with one H on each dimer atom; site 1; (*Si)₂SiF₂; bond to *Si (a back bond)"}, {"series": "A molecule breaks one of a surface atom's bonds (the etchant: HF; the proton's relay: HF; the surface: Si(100)-(2×1), with one H on each dimer atom; the site: 1; the atom's end groups at first: F; the kind of bond: one to the solid; the earlier steps' gas: HF)", "what_changes": "the number of earlier steps on that atom, and where an atom has unlike bonds the one that breaks", "here": "1, (*Si)₂SiF₂, bond to *Si (a back bond)"}], "method": {"slab": "The slab was cut from the bulk crystal, with 7 atomic layers and an H-capped back. The lowest 2 layers and their H are held. For this record DFT relaxed all but the 32 held atoms of the slab's 82 (Si₅₆H₂₄F₂), in a periodic cell of 10.87 by 10.87 Å at 90° (1.18 nm²) that is 27.5 Å high.", "dft": "Plane-wave PAW DFT, with a cutoff of 570 eV (around which the plane waves fade out), a 2×2 mesh of k-points shifted from Γ by 0.5 and 0.5 of a step, Gaussian smearing of 0.01 eV and a dipole correction. Each gas is one molecule in a box, at the same cutoff. Structures were converged on r²SCAN+rVV10's own forces, to 0.03 eV/Å unless a doubt says otherwise, by our optimiser, in which a learned potential only chooses the next point. Each energy is then a single point with a search for lower electronic states, magnetic ones included. The values in HSE06-D3(BJ), rev-vdW-DF2, RPBE and ωB97M-V are such single points on r²SCAN+rVV10's structures, and not those methods' own minima or saddles. RPBE has no dispersion term, so can put a state that dispersion binds, as it does a large adsorbed molecule, far too high.", "search": "Paths were searched with the potential PET-MAD (PET-MAD-S 1.6, learned from r²SCAN without spin), with D3(BJ) added. From 2 choices of reacting atoms it relaxed 159 poses with the bonds half made, tried to climb from 9 of them to saddles, and drove the bonds from 16 other starts, and found 22 paths, repeats included. 6 of the lowest paths were then tried in DFT. The record gives one that runs downhill from the gas if there is one, and otherwise the lowest, preferring those without side reactions. Each saddle has a negative curvature in DFT, and was followed down on both sides. A lower path, or another reaction altogether, may exist. Any barrier between the gas and the path's start wasn't searched for in DFT. Beside those counts, a second search from 27 new starts, with another learned potential, offered DFT two further paths. The lowest product was also sought by a second search, from new starts.", "zero_point_terms": "They are harmonic, from the vibrations of 13 atoms at and around the reacting bonds, with all the others held.", "warnings": "The optimiser's points go through the program's interface for dynamics, which can warn of a trajectory's energy whenever the search jumps to an unrelated structure. A real change of electronic state at a given structure shows against its single point, and is then listed as a doubt."}, "known_errors": ["Where 17 saddles from the same search were set against experiments, mostly for small molecules on silicon and metals, r²SCAN+rVV10's energy from the gas was off by 0.38 eV on average (70% of their mean size), and too low in 16. Against seven measured activation energies of eliminations from silanes, halodisilanes and germanes in the gas, r²SCAN+rVV10 with zero-point terms was off by 0.18 eV on average (8%), and missed our mark on the changes between like reactions (0.28 eV off, or about 100% of their mean size). On those molecules ωB97M-V (7%) and CCSD(T) (5%) met our marks. The highest step of one atom's removal didn't predict the measured activation energies of eight whole etches of Si and SiO₂, and missed our mark. Three of those, all by halogens or their atoms, had a stage for which no path to a stable product was found, and the other five were off by 0.8 eV on average (about 80%).", "In a random 44 steps with a whole barrier, a harder search from another seed moved that by a mean 0.04 eV (3%), and lowered no highest saddle by over 0.05 eV, but in two it found only a barrier 0.3 or 0.5 eV (5 or 48%) higher. Of eight with a partial or stray path, it lowered one by 1.05 eV (75% of those barriers' mean). Of 11 with no barrier, it gave a saddle in one. ", "Energies are electronic ones, extrapolated to no smearing, with no zero-point, thermal or entropy terms and no spin–orbit coupling. They hold for this slab and coverage, and the slab's size wasn't varied for this case.", "A surface that earlier steps prepared may not be in its lowest form. "], "doubts": ["This is the flat monohydride, whereas a wafer that was last cleaned in HF is rougher and richer in H."], "reacting_bonds": {"mechanism_searched": "The reacting Si atom gains F, and the Si atom from which it parts gains H. The proton goes by way of a second HF, which takes it and gives up one of its own.", "site_and_mechanism": "by a relay", "bonds_to_form": ["Si49–F83", "F85–H84", "Si48–H86"], "bonds_to_break": ["F83–H84", "F85–H86", "Si49–Si48"]}, "outcome": "Two saddles were found on the path.", "values": [{"quantity": "barrier", "definition": "The energy of saddle 1 less that of the adsorbed complex. It's the path's largest rise from a minimum to a later saddle. The path itself starts 0.24 eV above the latter, and no barrier between those two was calculated.", "eV": {"r²SCAN+rVV10": 1.53, "HSE06-D3(BJ)": 1.81, "rev-vdW-DF2": 1.48, "RPBE": 1.85, "ωB97M-V": 1.89}, "agreement": "The slab's 4 methods with dispersion span 0.41 eV, or 27% of r²SCAN+rVV10's value.", "zero_point_term_to_add_eV": {"r²SCAN+rVV10": -0.17}}, {"quantity": "saddle's energy from the gas", "definition": "The energy of saddle 1 less that of the reactants apart. It's negative where the saddle lies below the gas's level.", "eV": {"r²SCAN+rVV10": 0.82, "HSE06-D3(BJ)": 1.21, "rev-vdW-DF2": 0.88, "RPBE": 1.68, "ωB97M-V": 1.24}, "agreement": "The slab's 4 methods with dispersion agree on the sign, and span 0.42 eV, or 51% of r²SCAN+rVV10's value. RPBE, without dispersion, has the same sign as r²SCAN+rVV10.", "zero_point_term_to_add_eV": {"r²SCAN+rVV10": -0.03}}, {"quantity": "reverse barrier", "definition": "The energy of saddle 1 less that of the path's end. It's the largest such rise on the way back from the path's end.", "eV": {"r²SCAN+rVV10": 2.35, "HSE06-D3(BJ)": 2.49, "rev-vdW-DF2": 2.19, "RPBE": 2.42, "ωB97M-V": 2.79}, "agreement": "The slab's 4 methods with dispersion span 0.60 eV, or 26% of r²SCAN+rVV10's value.", "zero_point_term_to_add_eV": {"r²SCAN+rVV10": -0.12}}, {"quantity": "adsorption energy", "definition": "The energy of the adsorbed complex less that of the reactants apart. It's negative where the gas binds, before it reacts. Only places near the reacting sites were searched.", "eV": {"r²SCAN+rVV10": -0.71, "HSE06-D3(BJ)": -0.6, "rev-vdW-DF2": -0.61, "RPBE": -0.17, "ωB97M-V": -0.65}, "agreement": "The slab's 4 methods with dispersion agree on the sign, and span 0.11 eV, or 15% of r²SCAN+rVV10's value. RPBE, without dispersion, has the same sign as r²SCAN+rVV10.", "zero_point_term_to_add_eV": {"r²SCAN+rVV10": 0.14}}, {"quantity": "reaction energy", "definition": "The energy of the products apart less that of the reactants apart. It's negative where the step releases energy. The surface after was relaxed from this path's end, and may not be in its lowest form.", "eV": {"r²SCAN+rVV10": -1.29, "HSE06-D3(BJ)": -1.06, "rev-vdW-DF2": -1.11, "RPBE": -0.73, "ωB97M-V": -1.32}, "agreement": "The slab's 4 methods with dispersion agree on the sign, and span 0.26 eV, or 20% of r²SCAN+rVV10's value. RPBE, without dispersion, has the same sign as r²SCAN+rVV10.", "zero_point_term_to_add_eV": {"r²SCAN+rVV10": 0.03}}, {"quantity": "reaction energy before anything leaves", "definition": "The energy of the path's end less that of the reactants apart.", "eV": {"r²SCAN+rVV10": -1.53, "HSE06-D3(BJ)": -1.28, "rev-vdW-DF2": -1.31, "RPBE": -0.74, "ωB97M-V": -1.54}, "agreement": "The slab's 4 methods with dispersion agree on the sign, and span 0.26 eV, or 17% of r²SCAN+rVV10's value. RPBE, without dispersion, has the same sign as r²SCAN+rVV10.", "zero_point_term_to_add_eV": {"r²SCAN+rVV10": 0.09}}, {"quantity": "desorption energy of what leaves", "definition": "The energy of the products apart less that of the path's end. It includes the surface's relaxation afterwards, and no barrier to it was searched for.", "eV": {"r²SCAN+rVV10": 0.24, "HSE06-D3(BJ)": 0.22, "rev-vdW-DF2": 0.21, "RPBE": 0.0, "ωB97M-V": 0.22}, "agreement": "The slab's 4 methods with dispersion agree on the sign, and span 0.03 eV, or 12% of r²SCAN+rVV10's value.", "zero_point_term_to_add_eV": {"r²SCAN+rVV10": -0.06}}], "rate_constants": {"about": "log₁₀ of rates in s⁻¹ over one saddle at one site, by harmonic transition-state theory. Each takes its method's energies, and r²SCAN+rVV10's quantum vibrations of the atoms that the zero-point terms cover, with those under 50 cm⁻¹ raised to that. The spread is that of the methods with dispersion. It isn't the whole error, since tunnelling, other paths, anharmonic motion and the other atoms' entropy are left out. None is given where a barrier is too low for the theory, or from a molecule that the method binds by under 3kT. They haven't been checked against measurements, and aren't rates of growth or etching.", "tables": [{"of": "From the adsorbed complex over saddle 1. The molecule can desorb instead, so this doesn't rank gases by how readily they react.", "rates": [{"celsius": 25, "log10_per_second": {"r²SCAN+rVV10": -11.5, "HSE06-D3(BJ)": -16.3, "rev-vdW-DF2": -10.8, "RPBE": null, "ωB97M-V": -17.7}, "spread_in_decades": 6.9}, {"celsius": 250, "log10_per_second": {"r²SCAN+rVV10": -1.9, "HSE06-D3(BJ)": -4.6, "rev-vdW-DF2": -1.4, "RPBE": null, "ωB97M-V": -5.4}, "spread_in_decades": 4.0}, {"celsius": 600, "log10_per_second": {"r²SCAN+rVV10": 3.2, "HSE06-D3(BJ)": 1.6, "rev-vdW-DF2": 3.5, "RPBE": null, "ωB97M-V": 1.1}, "spread_in_decades": 2.4}]}, {"of": "Backwards from the path's end over saddle 1. The molecule can desorb instead, so this doesn't rank gases by how readily they react.", "rates": [{"celsius": 25, "log10_per_second": {"r²SCAN+rVV10": -26.1, "HSE06-D3(BJ)": -28.4, "rev-vdW-DF2": -23.4, "RPBE": null, "ωB97M-V": -33.4}, "spread_in_decades": 10.0}, {"celsius": 250, "log10_per_second": {"r²SCAN+rVV10": -10.0, "HSE06-D3(BJ)": -11.3, "rev-vdW-DF2": -8.5, "RPBE": null, "ωB97M-V": -14.2}, "spread_in_decades": 5.7}]}]}, "notes": ["Where two minima follow each other on the path, the saddle between them wasn't located. They can differ in conformation or in bonding.", "A separate search over sites and conformers found no product of this equation alone that lies more than 0.05 eV below this path's.", "HSE06-D3(BJ)'s values are less sure, since the program warned of saddle 2 (dispersion reference change)."], "states": {"about": "All of these are r²SCAN+rVV10's, unless a key names another method. An atom's number is its place in the cell, and a bonded neighbour is any atom within about 1.3 times the sum of the covalent radii, which at a saddle can be a mere contact. Energies count from the surface before the step, with any arriving gas far away. An imaginary wavenumber is from DFT's curvature along a direction that the optimiser's model gave, so its size is a lower limit. Stiff vibrations are the harmonic ones above 1300 cm⁻¹, of the atoms around the reacting bonds alone. Bader's charges are left out where their basins were doubtful, and on a slab with covalent bonds between like atoms, where their signs can mislead. Löwdin's are on another scale, and are too positive by the electrons that their orbitals miss, as their mean shows. A slab's gap and edges are those of the whole thin slab at its k-points, surface states and underside included, so they aren't the material's own. Those points omit Γ, so they can overstate even the slab's gap, and serve only to compare states. Where a molecule has no bound empty level, its LUMO is a state of its box. The dipole is the whole cell's, and is positive where its positive end is on top.", "in_order": [{"state": "the surface before the step", "is": "a minimum", "lengths_Å": {"Si49–Si48": 2.34}, "stiff_vibrations_per_cm": [2166], "bonded_neighbours_Å": {"Si48": "Si49 2.34, Si36 2.35, Si56 2.36, Si33 2.37", "Si49": "F81 1.60, F80 1.61, Si41 2.34, Si48 2.34"}, "loewdin_charges_e": {"Si48": -0.07, "Si49": 1.23, "mean of all atoms": 0.04}, "gap_eV": {"r²SCAN+rVV10": 1.71, "HSE06-D3(BJ)": 2.15}, "band_edges_from_the_vacuum_eV": {"r²SCAN+rVV10": {"highest_filled": -5.43, "lowest_empty": -3.72}, "HSE06-D3(BJ)": {"highest_filled": -5.69, "lowest_empty": -3.54}}, "dipole_e_Å": -0.1}, {"state": "the first arriving gas", "is": "a molecule of HF", "lengths_Å": {"F83–H84": 0.92}, "stiff_vibrations_per_cm": [4095], "bonded_neighbours_Å": {"F83": "H84 0.92", "H84": "F83 0.92"}, "loewdin_charges_e": {"F83": -0.46, "H84": 0.53, "mean of all atoms": 0.04}, "homo_lumo_gap_eV": {"r²SCAN+rVV10": 9.73, "HSE06-D3(BJ)": 10.74}}, {"state": "the second arriving gas", "is": "a molecule of HF", "lengths_Å": {"F85–H86": 0.92}, "stiff_vibrations_per_cm": [4095], "bonded_neighbours_Å": {"F85": "H86 0.92", "H86": "F85 0.92"}, "loewdin_charges_e": {"F85": -0.46, "H86": 0.53, "mean of all atoms": 0.04}, "homo_lumo_gap_eV": {"r²SCAN+rVV10": 9.73, "HSE06-D3(BJ)": 10.74}}, {"state": "the adsorbed complex", "is": "a minimum off the path, the lowest that was found with the gas whole, which may lie at another site", "energy_eV": -0.71, "lengths_Å": {"F85–H84": 1.73, "F83–H84": 0.94, "F85–H86": 0.94, "H86–F80": 1.7, "F85–F80": 2.64}, "stiff_vibrations_per_cm": [2169, 3679, 3771], "bonded_neighbours_Å": {"F80": "Si49 1.64", "F83": "H84 0.94", "H84": "F83 0.94", "F85": "H86 0.94", "H86": "F85 0.94"}, "loewdin_charges_e": {"F80": -0.47, "F83": -0.47, "H84": 0.49, "F85": -0.44, "H86": 0.5, "mean of all atoms": 0.04}, "gap_eV": {"r²SCAN+rVV10": 1.71, "HSE06-D3(BJ)": 2.15}, "dipole_e_Å": -0.27}, {"state": "the path's start", "is": "a minimum", "energy_eV": -0.47, "lengths_Å": {"Si49–F83": 4.0, "F85–H84": 1.79, "Si48–H86": 3.28, "F83–H84": 0.93, "F85–H86": 0.94, "Si49–Si48": 2.35}}, {"state": "saddle 1", "is": "a saddle", "energy_eV": 0.82, "lengths_Å": {"Si49–F83": 1.94, "F85–H84": 1.17, "Si48–H86": 1.82, "F83–H84": 1.11, "F85–H86": 1.32, "Si49–Si48": 2.42}, "angles_deg": {"H84–F83–Si49": 110, "Si48–Si49–F83": 86, "F83–H84–F85": 166, "H86–F85–H84": 89, "F85–H86–Si48": 133, "Si49–Si48–H86": 93}, "imaginary_wavenumber_per_cm": 1147, "stiff_vibrations_per_cm": [1416, 1642, 2179], "bonded_neighbours_Å": {"Si48": "H86 1.82, Si36 2.38, Si33 2.40, Si49 2.42, Si56 2.56", "Si49": "F81 1.60, F80 1.61, F83 1.94, Si41 2.40, Si48 2.42", "F83": "H84 1.11, Si49 1.94", "H84": "F83 1.11, F85 1.17", "F85": "H84 1.17", "H86": "Si48 1.82, Si56 1.85"}, "loewdin_charges_e": {"Si48": -0.01, "Si49": 1.34, "F83": -0.44, "H84": 0.46, "F85": -0.44, "H86": 0.23, "mean of all atoms": 0.04}, "gap_eV": {"r²SCAN+rVV10": 1.66, "HSE06-D3(BJ)": 2.09}, "dipole_e_Å": -0.21, "other_bonds_since_the_reactants": "Si56–H86 formed"}, {"state": "intermediate 1", "is": "a minimum", "energy_eV": -0.11, "lengths_Å": {"Si49–F83": 1.69, "F85–H84": 0.95, "Si48–H86": 1.66, "F83–H84": 1.58, "F85–H86": 2.6, "Si49–Si48": 2.41}, "other_bonds_since_the_reactants": "Si56–H86 formed, and Si48–Si56 parted"}, {"state": "intermediate 2", "is": "a minimum", "energy_eV": -0.08, "lengths_Å": {"Si49–F83": 1.64, "F85–H84": 0.94, "Si48–H86": 1.65, "F83–H84": 1.64, "F85–H86": 2.52, "Si49–Si48": 2.56}, "other_bonds_since_the_reactants": "Si56–H86 formed, and Si48–Si56 parted"}, {"state": "saddle 2", "is": "a saddle", "energy_eV": 0.01, "lengths_Å": {"Si49–F83": 1.62, "F85–H84": 0.93, "Si48–H86": 1.59, "F83–H84": 1.69, "F85–H86": 2.66, "Si49–Si48": 3.19}, "angles_deg": {"H84–F83–Si49": 134, "Si48–Si49–F83": 67, "F83–H84–F85": 167, "H86–F85–H84": 74, "F85–H86–Si48": 120, "Si49–Si48–H86": 81}, "imaginary_wavenumber_per_cm": 140, "stiff_vibrations_per_cm": [1705, 2195, 3837], "bonded_neighbours_Å": {"Si48": "H86 1.59, Si36 2.33, Si33 2.37, Si56 2.85", "Si49": "F81 1.58, F80 1.59, F83 1.62, Si41 2.32", "F83": "Si49 1.62", "H84": "F85 0.93", "F85": "H84 0.93", "H86": "Si48 1.59, Si56 1.71"}, "loewdin_charges_e": {"Si48": -0.02, "Si49": 1.6, "F83": -0.46, "H84": 0.49, "F85": -0.47, "H86": -0.02, "mean of all atoms": 0.04}, "gap_eV": {"r²SCAN+rVV10": 1.28, "HSE06-D3(BJ)": 1.67}, "dipole_e_Å": -0.23, "other_bonds_since_the_reactants": "Si56–H86 formed"}, {"state": "the path's end", "is": "a minimum", "energy_eV": -1.53, "lengths_Å": {"Si49–F83": 1.61, "F85–H84": 0.93, "Si48–H86": 1.49, "F83–H84": 1.74, "F85–H86": 3.97, "Si49–Si48": 3.77}, "stiff_vibrations_per_cm": [2151, 2198, 3899], "bonded_neighbours_Å": {"Si48": "H86 1.49, Si36 2.33, Si56 2.34, Si33 2.37", "Si49": "F81 1.58, F80 1.59, F83 1.61, Si41 2.32", "F83": "Si49 1.61", "H84": "F85 0.93", "F85": "H84 0.93", "H86": "Si48 1.49"}, "loewdin_charges_e": {"Si48": 0.15, "Si49": 1.64, "F83": -0.47, "H84": 0.49, "F85": -0.47, "H86": -0.1, "mean of all atoms": 0.04}, "gap_eV": {"r²SCAN+rVV10": 1.81, "HSE06-D3(BJ)": 2.25}, "dipole_e_Å": -0.3}, {"state": "the surface after the step", "is": "a minimum", "lengths_Å": {"Si49–F83": 1.59, "Si48–H86": 1.49, "Si49–Si48": 3.71}, "stiff_vibrations_per_cm": [2154, 2170], "bonded_neighbours_Å": {"Si48": "H86 1.49, Si36 2.32, Si56 2.34, Si33 2.37", "Si49": "F81 1.58, F80 1.59, F83 1.59, Si41 2.33", "F83": "Si49 1.59", "H86": "Si48 1.49"}, "loewdin_charges_e": {"Si48": 0.16, "Si49": 1.66, "F83": -0.47, "H86": -0.1, "mean of all atoms": 0.04}, "gap_eV": {"r²SCAN+rVV10": 1.81, "HSE06-D3(BJ)": 2.25}, "band_edges_from_the_vacuum_eV": {"r²SCAN+rVV10": {"highest_filled": -5.55, "lowest_empty": -3.74}, "HSE06-D3(BJ)": {"highest_filled": -5.82, "lowest_empty": -3.57}}, "dipole_e_Å": -0.16}, {"state": "the leaving gas", "is": "a molecule of HF", "lengths_Å": {"F85–H84": 0.92}, "stiff_vibrations_per_cm": [4092], "bonded_neighbours_Å": {"H84": "F85 0.92", "F85": "H84 0.92"}, "loewdin_charges_e": {"H84": 0.53, "F85": -0.46, "mean of all atoms": 0.04}, "homo_lumo_gap_eV": {"r²SCAN+rVV10": 9.74, "HSE06-D3(BJ)": 10.74}}]}, "structures": {"about": "Positions in Å of the reacting groups and the atoms that hold them, with the vacuum along +z. The minima and saddles are r²SCAN+rVV10's. The slab is periodic in its plane, so two bonded atoms may be printed a cell apart.", "the path's start": "Si33 -0.04 5.44 12.46; Si36 2.76 2.75 12.30; Si41 4.16 6.77 13.71; Si48 1.38 4.02 13.72; Si49 2.63 5.55 14.98; Si56 0.52 2.17 14.91; F80 1.61 6.66 15.53; F81 3.23 4.89 16.30; F83 0.94 6.71 18.42; H84 0.58 6.11 17.80; F85 -0.27 4.95 16.73; H86 -0.07 4.04 16.67", "saddle 1": "Si33 -0.01 5.46 12.48; Si36 2.75 2.73 12.34; Si41 4.10 6.74 13.71; Si48 1.48 4.12 13.80; Si49 2.69 5.59 15.29; Si56 0.49 2.05 14.95; F80 1.92 6.94 15.70; F81 3.90 5.18 16.25; F83 1.63 4.82 16.72; H84 0.56 4.81 16.42; F85 -0.46 4.68 15.87; H86 0.14 3.87 15.01", "saddle 2": "Si33 -0.01 5.42 12.48; Si36 2.73 2.69 12.30; Si41 4.18 6.87 13.78; Si48 1.74 4.31 13.64; Si49 2.94 6.44 15.69; Si56 0.55 2.08 14.97; F80 3.15 7.75 16.58; F81 3.33 5.24 16.64; F83 1.32 6.44 15.66; H84 0.14 5.47 16.38; F85 -0.50 4.81 16.58; H86 1.29 3.63 15.01", "the path's end": "Si33 0.01 5.44 12.48; Si36 2.75 2.68 12.23; Si41 4.17 6.89 13.75; Si48 1.40 3.93 13.66; Si49 2.99 6.65 15.74; Si56 0.52 2.19 14.96; F80 2.99 8.10 16.38; F81 3.59 5.67 16.82; F83 1.41 6.33 15.73; H84 0.21 5.53 16.70; F85 -0.50 5.05 17.08; H86 2.46 4.62 14.46"}, "notes_on_the_results": {"doubts": ["By intermediate 1, Si48–Si56 parted too. The equation doesn't show that, and the energies include it."]}, "run_times": ["r²SCAN+rVV10 relaxation, with the learned potential PET-MAD choosing the steps, 12 runs (80 to 86 atoms): 23 to 132 s each on 16 vCPUs (AMD EPYC, Intel Xeon).", "r²SCAN+rVV10 single point, with a search for lower electronic states, 18 runs (80 to 86 atoms): 44 to 222 s each on 16 vCPUs (AMD EPYC, Intel Xeon).", "search for the lowest product with the learned potential PET-MAD and D3(BJ), 3 runs (82 to 86 atoms): 173 to 347 s each on 16 vCPUs (AMD EPYC, Intel Xeon).", "r²SCAN+rVV10 relaxation of a molecule in the DFT code, with the learned potential PET-MAD choosing the steps, 2 runs (2 atoms): 11 to 22 s each on 8 vCPUs (AMD EPYC).", "r²SCAN+rVV10 single point of a molecule in the DFT code, with a search for lower electronic states, 2 runs (2 atoms): 17 to 27 s each on 8 vCPUs (AMD EPYC).", "relaxations with the learned potential PET-MAD and D3(BJ) (82 atoms): 130 s on 8 vCPUs (AMD EPYC).", "search for the step's paths with the learned potential PET-MAD and D3(BJ) (86 atoms): 2,523 s on 16 vCPUs (Intel Xeon).", "starts for a second search with the learned potential PET-MAD and D3(BJ) (86 atoms): 341 s on 8 vCPUs (AMD EPYC).", "searches for saddles and their ends with a learned potential, and not DFT (86 atoms): 45 s on one shared H100.", "single points on a second search's paths with the learned potential PET-MAD and D3(BJ) (86 atoms): 62 s on 4 vCPUs (AMD EPYC).", "r²SCAN+rVV10 search for saddles and their ends in the DFT code, with the learned potential PET-MAD choosing the steps (86 atoms): 3,492 s on 16 vCPUs (Intel Xeon).", "first guesses at the step's saddles with the learned potential PET-MAD and D3(BJ) (84 atoms): 258 s on 16 vCPUs (AMD EPYC).", "relaxations with a learned potential, and not DFT (84 atoms): 34 s on one shared H100.", "checks of the proposed structures with the learned potential PET-MAD and D3(BJ) (84 atoms): 19 s on 8 vCPUs (AMD EPYC).", "rev-vdW-DF2 single point of a molecule in the DFT code, with a search for lower electronic states, 2 runs (2 atoms): 9 to 20 s each on 8 vCPUs (AMD EPYC).", "RPBE single point of a molecule in the DFT code, with a search for lower electronic states, 2 runs (2 atoms): 6 to 9 s each on 8 vCPUs (AMD EPYC).", "HSE06-D3(BJ) single point of a molecule in the DFT code, with a search for lower electronic states, 2 runs (2 atoms): 12 to 20 s each on 8 vCPUs (AMD EPYC).", "ωB97M-V single point of a molecule in the DFT code, with a search for lower electronic states, 2 runs (2 atoms): 30 to 56 s each on 8 vCPUs (AMD EPYC).", "rev-vdW-DF2 single point, with a search for lower electronic states (82 atoms): 46 s on 16 vCPUs (AMD EPYC).", "RPBE single point, with a search for lower electronic states (82 atoms): 46 s on 16 vCPUs (Intel Xeon).", "HSE06-D3(BJ) single point, with a search for lower electronic states (82 atoms): 14 s on one H200.", "ωB97M-V single point, with a search for lower electronic states (82 atoms): 34 s on one H200.", "rev-vdW-DF2 single points on 5 structures in the DFT code, with a search for lower electronic states (86 atoms): 374 s on 16 vCPUs (Intel Xeon).", "RPBE single points on 5 structures in the DFT code, with a search for lower electronic states (86 atoms): 216 s on 16 vCPUs (AMD EPYC).", "HSE06-D3(BJ) single points on 5 structures in the DFT code, with a search for lower electronic states (86 atoms): 104 s on one H200.", "ωB97M-V single points on 5 structures in the DFT code, with a search for lower electronic states (86 atoms): 209 s on one H200.", "r²SCAN+rVV10 force constants by finite differences in the DFT code, 6 runs (82 to 86 atoms): 571 to 911 s each on 16 vCPUs (AMD EPYC, Intel Xeon).", "r²SCAN+rVV10 force constants by finite differences in the DFT code, 2 runs (2 atoms): 25 to 51 s each on 8 vCPUs (AMD EPYC)."]}